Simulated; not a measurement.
{"material": "amorphous Ta₀.₆Y₀.₄O₂.₁ on GaN", "family": "amorphous insulators on GaN and silicon carbide", "design": {"channel": "GaN", "host": "Ta", "guest": "Y", "share": 0.4, "nitrogen": 0}, "what": "one periodic stack of amorphous Ta₀.₆Y₀.₄O₂.₁ and GaN(0001), with two interfaces", "formula": "Ga120Ta19Y13H18N120O76", "method": "Quenched from the melt with the learned potential PET-MAD, and partly relaxed in r²SCAN with the channel's inner planes held. The barriers use this stack's line-up, HSE06 edges for the channel, and dielectric-dependent PBE0 edges for the vibrating glass. The channel is two mirrored halves, whose backs are capped with hydrogen and face each other across a gap.", "check_against_measurements": {"summary": "Barriers for holes were compared with 18 photoemission values from three groups, mostly of simple oxides on GaN. A change of insulator within one group's values was 0.63 eV off, against 1.03 eV for predicting no change, but among the metal oxides alone it was hardly better than predicting no change. Barriers for electrons failed the same check (1.6 eV off, no better than no change), and oxynitrides, the interface's own dipole and the other properties are unchecked.", "properties": {"barrier for holes": {"bar": "missed, with an error in a change of 0.63 eV, where 0.5 was allowed and predicting no change gives 1.03", "least_change_taken_as_resolved": "0.65 eV"}}, "failed": {"barrier for electrons": "an error in a change of 1.63 eV, against a bar of 0.50 and 1.60 for predicting no change"}}, "known_limit": "Against 12 measured cases on GaN and SiC, ten of this method's conduction edges were within about 0.8 eV, as often high as low. MgO's was about 3 eV too low, and that of an oxide of Al and Ti 1.5 eV too high. So a change in the barrier for electrons between insulators was no better than predicting none.", "caveats": ["By our own rule, a cell is partly crystallised if its cations' strongest Bragg peak is over half a perfect crystal's. Glassy ones have 0.15 to 0.4 of it, and some lie between.", "The hybrid's gaps of these glasses can miss those of real films by about 2 eV either way. Silica's is 9.9 eV against a measured 8.9 (Afanas'ev and Stesmans, 2000), and MgO's barriers on GaN are 2.3 eV for holes and 0.1 for electrons, against a measured 1.2 and 2.8 (Supardan and colleagues, 2019)."], "against_photoemission": "This very pair wasn't compared. In the check's Ta₂O₅ on GaN, the insulator's conduction edge over the channel's valence edge is 0.78 eV above one group's measured value, and the barrier for holes is 0.44 eV above one group's measured value. This design may miss by another amount.", "quench_ps": 13.8, "partly_crystallised": false, "strongest_bragg_peak_of_the_cations": 0.218, "barriers_ev": {"electrons": 1.165, "holes": 1.439}, "r2scan_gap_at_one_k_point_ev": 2.197, "largest_force_left_ev_angstrom": 0.097, "structure_from_learned_potential": {"lattice_angstrom": [[9.567, 5.524, 0.0], [-9.567, 5.524, 0.0], [0.0, 0.0, 46.423]], "sites_fractional": [["Ga", 0.0051, 0.5013, 0.6022], ["Ga", 0.1681, 0.8365, 0.6039], ["Ga", 0.002, 0.9992, 0.6068], ["Ga", 0.1683, 0.3335, 0.6031], ["Ga", 0.3358, 0.6682, 0.5987], ["Ga", 0.3342, 0.1671, 0.6044], ["Ga", 0.5004, 0.4994, 0.604], ["Ga", 0.6629, 0.8328, 0.6043], ["Ga", 0.4996, 0.0025, 0.6028], ["Ga", 0.6715, 0.3375, 0.6058], ["Ga", 0.8323, 0.6683, 0.6041], ["Ga", 0.835, 0.1657, 0.6064], ["N", 0.1682, 0.6711, 0.5893], ["N", 0.3343, 0.0028, 0.5898], ["N", 0.1658, 0.1654, 0.5909], ["N", 0.3354, 0.4987, 0.589], ["N", 0.5031, 0.8381, 0.5889], ["N", 0.5026, 0.3327, 0.5909], ["N", 0.6641, 0.6677, 0.5904], ["N", 0.8337, 0.9974, 0.592], ["N", 0.6685, 0.1694, 0.5915], ["N", 0.8373, 0.5031, 0.5907], ["N", 0.9994, 0.8334, 0.5907], ["N", 0.0011, 0.3315, 0.5899], ["Ga", 0.1659, 0.6676, 0.5476], ["Ga", 0.3334, 0.0005, 0.5482], ["Ga", 0.166, 0.1657, 0.5488], ["Ga", 0.3338, 0.4987, 0.5475], ["Ga", 0.5018, 0.835, 0.5474], ["Ga", 0.5005, 0.3328, 0.5488], ["Ga", 0.6662, 0.6669, 0.5485], ["Ga", 0.834, 0.9998, 0.5495], ["Ga", 0.6677, 0.1678, 0.5491], ["Ga", 0.8333, 0.5002, 0.5486], ["Ga", 0.9997, 0.8335, 0.5488], ["Ga", 0.9998, 0.3322, 0.5483], ["N", 0.0, 0.5, 0.5347], ["N", 0.1667, 0.8333, 0.5347], ["N", 0.0, 0.0, 0.5347], ["N", 0.1667, 0.3333, 0.5347], ["N", 0.3333, 0.6667, 0.5347], ["N", 0.3333, 0.1667, 0.5347], ["N", 0.5, 0.5, 0.5347], ["N", 0.6667, 0.8333, 0.5347], ["N", 0.5, 0.0, 0.5347], ["N", 0.6667, 0.3333, 0.5347], ["N", 0.8333, 0.6667, 0.5347], ["N", 0.8333, 0.1667, 0.5347], ["Ga", 0.0, 0.5, 0.4925], ["Ga", 0.1667, 0.8333, 0.4925], ["Ga", 0.0, 0.0, 0.4925], ["Ga", 0.1667, 0.3333, 0.4925], ["Ga", 0.3333, 0.6667, 0.4925], ["Ga", 0.3333, 0.1667, 0.4925], ["Ga", 0.5, 0.5, 0.4925], ["Ga", 0.6667, 0.8333, 0.4925], ["Ga", 0.5, 0.0, 0.4925], ["Ga", 0.6667, 0.3333, 0.4925], ["Ga", 0.8333, 0.6667, 0.4925], ["Ga", 0.8333, 0.1667, 0.4925], ["N", 0.1667, 0.6667, 0.4787], ["N", 0.3333, 1.0, 0.4787], ["N", 0.1667, 0.1667, 0.4787], ["N", 0.3333, 0.5, 0.4787], ["N", 0.5, 0.8333, 0.4787], ["N", 0.5, 0.3333, 0.4787], ["N", 0.6667, 0.6667, 0.4787], ["N", 0.8333, 1.0, 0.4787], ["N", 0.6667, 0.1667, 0.4787], ["N", 0.8333, 0.5, 0.4787], ["N", 0.0, 0.8333, 0.4787], ["N", 1.0, 0.3333, 0.4787], ["Ga", 0.1667, 0.6667, 0.4366], ["Ga", 0.3333, 1.0, 0.4366], ["Ga", 0.1667, 0.1667, 0.4366], ["Ga", 0.3333, 0.5, 0.4366], ["Ga", 0.5, 0.8333, 0.4366], ["Ga", 0.5, 0.3333, 0.4366], ["Ga", 0.6667, 0.6667, 0.4366], ["Ga", 0.8333, 1.0, 0.4366], ["Ga", 0.6667, 0.1667, 0.4366], ["Ga", 0.8333, 0.5, 0.4366], ["Ga", 0.0, 0.8333, 0.4366], ["Ga", 1.0, 0.3333, 0.4366], ["N", 0.0, 0.5, 0.4228], ["N", 0.1667, 0.8333, 0.4228], ["N", 0.0, 0.0, 0.4228], ["N", 0.1667, 0.3333, 0.4228], ["N", 0.3333, 0.6667, 0.4228], ["N", 0.3333, 0.1667, 0.4228], ["N", 0.5, 0.5, 0.4228], ["N", 0.6667, 0.8333, 0.4228], ["N", 0.5, 0.0, 0.4228], ["N", 0.6667, 0.3333, 0.4228], ["N", 0.8333, 0.6667, 0.4228], ["N", 0.8333, 0.1667, 0.4228], ["Ga", 0.0, 0.5, 0.3806], ["Ga", 0.1667, 0.8333, 0.3806], ["Ga", 0.0, 0.0, 0.3806], ["Ga", 0.1667, 0.3333, 0.3806], ["Ga", 0.3333, 0.6667, 0.3806], ["Ga", 0.3333, 0.1667, 0.3806], ["Ga", 0.5, 0.5, 0.3806], ["Ga", 0.6667, 0.8333, 0.3806], ["Ga", 0.5, 0.0, 0.3806], ["Ga", 0.6667, 0.3333, 0.3806], ["Ga", 0.8333, 0.6667, 0.3806], ["Ga", 0.8333, 0.1667, 0.3806], ["N", 0.1667, 0.6667, 0.3668], ["N", 0.3333, 1.0, 0.3668], ["N", 0.1667, 0.1667, 0.3668], ["N", 0.3333, 0.5, 0.3668], ["N", 0.5, 0.8333, 0.3668], ["N", 0.5, 0.3333, 0.3668], ["N", 0.6667, 0.6667, 0.3668], ["N", 0.8333, 1.0, 0.3668], ["N", 0.6667, 0.1667, 0.3668], ["N", 0.8333, 0.5, 0.3668], ["N", 0.0, 0.8333, 0.3668], ["N", 1.0, 0.3333, 0.3668], ["H", 0.3333, 1.0, 0.3448], ["H", 0.1667, 0.1667, 0.3448], ["H", 0.3333, 0.5, 0.3448], ["H", 0.5, 0.8333, 0.3448], ["H", 0.6667, 0.6667, 0.3448], ["H", 0.6667, 0.1667, 0.3448], ["H", 0.8333, 0.5, 0.3448], ["H", 0.0, 0.8333, 0.3448], ["H", 1.0, 0.3333, 0.3448], ["Ga", 0.9953, 0.4969, 0.001], ["Ga", 0.1645, 0.8314, 0.0003], ["Ga", 0.9974, 0.999, 0.0008], ["Ga", 0.1659, 0.3337, 0.9996], ["Ga", 0.3301, 0.6636, 0.9996], ["Ga", 0.3318, 0.1647, 1.0], ["Ga", 0.4994, 0.4981, 0.9997], ["Ga", 0.6614, 0.8265, 0.9965], ["Ga", 0.5005, 0.9994, 0.0015], ["Ga", 0.6675, 0.3301, 0.0022], ["Ga", 0.8322, 0.6663, 0.9991], ["Ga", 0.8317, 0.1637, 0.9998], ["N", 0.1635, 0.6648, 0.0135], ["N", 0.3322, 0.9982, 0.0139], ["N", 0.1652, 0.1669, 0.0135], ["N", 0.3319, 0.4981, 0.0136], ["N", 0.4982, 0.8306, 0.0132], ["N", 0.4979, 0.3294, 0.0137], ["N", 0.6646, 0.6656, 0.0136], ["N", 0.8287, 0.9956, 0.0126], ["N", 0.6675, 0.1633, 0.0148], ["N", 0.8317, 0.4995, 0.0147], ["N", 0.9997, 0.8334, 0.0138], ["N", 0.9977, 0.3295, 0.0141], ["Ga", 0.1667, 0.6666, 0.0557], ["Ga", 0.3333, 0.9999, 0.0559], ["Ga", 0.1665, 0.167, 0.0557], ["Ga", 0.3333, 0.4997, 0.0556], ["Ga", 0.5006, 0.8326, 0.0553], ["Ga", 0.4995, 0.3331, 0.0558], ["Ga", 0.6666, 0.6671, 0.0552], ["Ga", 0.8318, 0.9988, 0.0552], ["Ga", 0.6674, 0.1663, 0.0564], ["Ga", 0.8335, 0.5007, 0.0562], ["Ga", 0.9997, 0.8329, 0.0558], ["Ga", 0.9997, 0.3325, 0.0558], ["N", 0.0, 0.5, 0.0697], ["N", 0.1667, 0.8333, 0.0697], ["N", 0.0, 0.0, 0.0697], ["N", 0.1667, 0.3333, 0.0697], ["N", 0.3333, 0.6667, 0.0697], ["N", 0.3333, 0.1667, 0.0697], ["N", 0.5, 0.5, 0.0697], ["N", 0.6667, 0.8333, 0.0697], ["N", 0.5, 0.0, 0.0697], ["N", 0.6667, 0.3333, 0.0697], ["N", 0.8333, 0.6667, 0.0697], ["N", 0.8333, 0.1667, 0.0697], ["Ga", 0.0, 0.5, 0.1119], ["Ga", 0.1667, 0.8333, 0.1119], ["Ga", 0.0, 0.0, 0.1119], ["Ga", 0.1667, 0.3333, 0.1119], ["Ga", 0.3333, 0.6667, 0.1119], ["Ga", 0.3333, 0.1667, 0.1119], ["Ga", 0.5, 0.5, 0.1119], ["Ga", 0.6667, 0.8333, 0.1119], ["Ga", 0.5, 0.0, 0.1119], ["Ga", 0.6667, 0.3333, 0.1119], ["Ga", 0.8333, 0.6667, 0.1119], ["Ga", 0.8333, 0.1667, 0.1119], ["N", 0.1667, 0.6667, 0.1257], ["N", 0.3333, 1.0, 0.1257], ["N", 0.1667, 0.1667, 0.1257], ["N", 0.3333, 0.5, 0.1257], ["N", 0.5, 0.8333, 0.1257], ["N", 0.5, 0.3333, 0.1257], ["N", 0.6667, 0.6667, 0.1257], ["N", 0.8333, 1.0, 0.1257], ["N", 0.6667, 0.1667, 0.1257], ["N", 0.8333, 0.5, 0.1257], ["N", 0.0, 0.8333, 0.1257], ["N", 1.0, 0.3333, 0.1257], ["Ga", 0.1667, 0.6667, 0.1678], ["Ga", 0.3333, 1.0, 0.1678], ["Ga", 0.1667, 0.1667, 0.1678], ["Ga", 0.3333, 0.5, 0.1678], ["Ga", 0.5, 0.8333, 0.1678], ["Ga", 0.5, 0.3333, 0.1678], ["Ga", 0.6667, 0.6667, 0.1678], ["Ga", 0.8333, 1.0, 0.1678], ["Ga", 0.6667, 0.1667, 0.1678], ["Ga", 0.8333, 0.5, 0.1678], ["Ga", 0.0, 0.8333, 0.1678], ["Ga", 1.0, 0.3333, 0.1678], ["N", 0.0, 0.5, 0.1816], ["N", 0.1667, 0.8333, 0.1816], ["N", 0.0, 0.0, 0.1816], ["N", 0.1667, 0.3333, 0.1816], ["N", 0.3333, 0.6667, 0.1816], ["N", 0.3333, 0.1667, 0.1816], ["N", 0.5, 0.5, 0.1816], ["N", 0.6667, 0.8333, 0.1816], ["N", 0.5, 0.0, 0.1816], ["N", 0.6667, 0.3333, 0.1816], ["N", 0.8333, 0.6667, 0.1816], ["N", 0.8333, 0.1667, 0.1816], ["Ga", 0.0, 0.5, 0.2238], ["Ga", 0.1667, 0.8333, 0.2238], ["Ga", 0.0, 0.0, 0.2238], ["Ga", 0.1667, 0.3333, 0.2238], ["Ga", 0.3333, 0.6667, 0.2238], ["Ga", 0.3333, 0.1667, 0.2238], ["Ga", 0.5, 0.5, 0.2238], ["Ga", 0.6667, 0.8333, 0.2238], ["Ga", 0.5, 0.0, 0.2238], ["Ga", 0.6667, 0.3333, 0.2238], ["Ga", 0.8333, 0.6667, 0.2238], ["Ga", 0.8333, 0.1667, 0.2238], ["N", 0.1667, 0.6667, 0.2376], ["N", 0.3333, 1.0, 0.2376], ["N", 0.1667, 0.1667, 0.2376], ["N", 0.3333, 0.5, 0.2376], ["N", 0.5, 0.8333, 0.2376], ["N", 0.5, 0.3333, 0.2376], ["N", 0.6667, 0.6667, 0.2376], ["N", 0.8333, 1.0, 0.2376], ["N", 0.6667, 0.1667, 0.2376], ["N", 0.8333, 0.5, 0.2376], ["N", 0.0, 0.8333, 0.2376], ["N", 1.0, 0.3333, 0.2376], ["H", 0.3333, 1.0, 0.2595], ["H", 0.1667, 0.1667, 0.2595], ["H", 0.3333, 0.5, 0.2595], ["H", 0.5, 0.8333, 0.2595], ["H", 0.6667, 0.6667, 0.2595], ["H", 0.6667, 0.1667, 0.2595], ["H", 0.8333, 0.5, 0.2595], ["H", 0.0, 0.8333, 0.2595], ["H", 1.0, 0.3333, 0.2595], ["O", 0.9996, 0.9959, 0.9598], ["O", 0.4736, 0.5, 0.846], ["Ta", 0.9186, 0.4715, 0.8874], ["O", 0.1674, 0.3511, 0.7416], ["O", 0.5768, 0.3318, 0.8574], ["O", 0.2472, 0.9209, 0.9048], ["Y", 0.329, 0.902, 0.7405], ["O", 0.6277, 0.7974, 0.7684], ["Y", 0.4075, 0.571, 0.9294], ["O", 0.5043, 0.4745, 0.6437], ["O", 0.8356, 0.5155, 0.6926], ["O", 0.4143, 0.7434, 0.9012], ["O", 0.3552, 0.7256, 0.7592], ["Y", 0.8547, 0.3316, 0.6715], ["O", 0.862, 0.3816, 0.8537], ["O", 0.3465, 0.6676, 0.6382], ["O", 0.4752, 0.971, 0.6426], ["O", 0.876, 0.9707, 0.8091], ["O", 0.2012, 0.1671, 0.69], ["O", 0.2637, 0.2195, 0.8555], ["O", 0.3263, 0.667, 0.9601], ["O", 0.4493, 0.1719, 0.8091], ["O", 0.671, 0.3133, 0.9628], ["Y", 0.8437, 0.8732, 0.7588], ["Ta", 0.1477, 0.2405, 0.8856], ["O", 0.0703, 0.0426, 0.7512], ["O", 0.5516, 0.0242, 0.7511], ["O", 0.0343, 0.6686, 0.8737], ["O", 0.8202, 0.3142, 0.9149], ["O", 0.7029, 0.6576, 0.6939], ["Y", 0.6773, 0.4922, 0.9388], ["O", 0.8602, 0.1086, 0.7574], ["O", 0.9827, 0.9165, 0.856], ["Ta", 0.6202, 0.5149, 0.8672], ["O", 0.5628, 0.9211, 0.6985], ["O", 0.5341, 0.2057, 0.9138], ["O", 0.6417, 0.0186, 0.9112], ["O", 0.2097, 0.3655, 0.6429], ["O", 0.3169, 0.1645, 0.6444], ["Ta", 0.6721, 0.5137, 0.6691], ["O", 0.1808, 0.8679, 0.6427], ["O", 0.2746, 0.4037, 0.9], ["O", 0.7046, 0.3748, 0.6451], ["O", 0.7569, 0.0709, 0.8458], ["Y", 0.388, 0.1377, 0.8785], ["O", 0.8406, 0.1711, 0.6448], ["Y", 0.2328, 0.5591, 0.7284], ["Y", 0.5501, 0.8883, 0.8692], ["Y", 0.3572, 0.8401, 0.9347], ["O", 0.4107, 0.8444, 0.8137], ["O", 0.7797, 0.5197, 0.8948], ["O", 0.3927, 0.5361, 0.793], ["O", 0.5084, 0.3625, 0.6899], ["O", 0.3205, 0.4726, 0.6902], ["O", 0.0684, 0.4471, 0.6937], ["Ta", 0.1821, 0.9923, 0.6704], ["O", 0.8311, 0.6581, 0.9607], ["O", 0.7361, 0.8594, 0.8803], ["O", 0.1163, 0.2327, 0.8001], ["O", 0.8314, 0.1669, 0.9579], ["Ta", 0.6487, 0.1642, 0.9353], ["O", 0.9816, 0.4655, 0.962], ["O", 0.7625, 0.6592, 0.8424], ["O", 0.9871, 0.1765, 0.9114], ["O", 0.2238, 0.9408, 0.8473], ["O", 0.1746, 0.8496, 0.9594], ["Ta", 0.0792, 0.8511, 0.8797], ["O", 0.7944, 0.6667, 0.6428], ["Ta", 0.4718, 0.7273, 0.7915], ["O", 0.1514, 0.3451, 0.9593], ["O", 0.006, 0.8423, 0.6927], ["Ta", 0.0019, 0.3405, 0.9389], ["Ta", 0.9501, 0.6788, 0.715], ["O", 0.4985, 0.4892, 0.9604], ["Y", 0.6722, 0.2234, 0.8323], ["O", 0.0447, 0.4983, 0.641], ["Ta", 0.9226, 0.1621, 0.8243], ["Ta", 0.7883, 0.8412, 0.8431], ["Y", 0.3495, 0.3358, 0.817], ["Ta", 0.1479, 0.9902, 0.9404], ["O", 0.1953, 0.111, 0.905], ["O", 0.1117, 0.6858, 0.728], ["O", 0.7658, 0.2026, 0.7095], ["Y", 0.8203, 0.8648, 0.6737], ["O", 0.9812, 0.8589, 0.9122], ["O", 0.0098, 0.9863, 0.6464], ["O", 0.0489, 0.2673, 0.8538], ["O", 0.6577, 0.8268, 0.9572], ["O", 0.6303, 0.8267, 0.6458], ["Ta", 0.3408, 0.3263, 0.6724], ["Ta", 0.3447, 0.9749, 0.816], ["O", 0.511, 0.019, 0.9612], ["O", 0.2505, 0.9286, 0.7815], ["Ta", 0.0563, 0.1926, 0.7614], ["O", 0.8684, 0.6959, 0.7474], ["O", 0.3087, 0.6987, 0.6876], ["Y", 0.8118, 0.9534, 0.9274], ["O", 0.2911, 0.9734, 0.698], ["O", 0.4955, 0.0457, 0.8532], ["O", 0.6031, 0.7858, 0.8281], ["O", 0.0752, 0.4715, 0.9069], ["Ta", 0.6998, 0.0417, 0.7289], ["O", 0.8582, 0.257, 0.8037], ["Ta", 0.2003, 0.5185, 0.6637], ["O", 0.2923, 0.1346, 0.9607], ["O", 0.5692, 0.5508, 0.903], ["O", 0.7936, 0.9348, 0.7163], ["Ta", 0.4758, 0.8342, 0.6643]]}, "structure_after_r2scan": {"lattice_angstrom": [[9.567, 5.524, 0.0], [-9.567, 5.524, 0.0], [0.0, 0.0, 46.423]], "sites_fractional": [["Ga", 0.0058, 0.5002, 0.6028], ["Ga", 0.1688, 0.8357, 0.6042], ["Ga", 0.0028, 0.9986, 0.6071], ["Ga", 0.1694, 0.3328, 0.6035], ["Ga", 0.3367, 0.6674, 0.599], ["Ga", 0.3352, 0.1663, 0.6046], ["Ga", 0.502, 0.4986, 0.6043], ["Ga", 0.6638, 0.8316, 0.6045], ["Ga", 0.5004, 0.0015, 0.6034], ["Ga", 0.6727, 0.3362, 0.606], ["Ga", 0.8331, 0.6677, 0.6042], ["Ga", 0.836, 0.1646, 0.6066], ["N", 0.1689, 0.6701, 0.5896], ["N", 0.3353, 0.002, 0.5901], ["N", 0.167, 0.1649, 0.5912], ["N", 0.3367, 0.4981, 0.5893], ["N", 0.5038, 0.8374, 0.5892], ["N", 0.5039, 0.332, 0.5912], ["N", 0.6648, 0.6667, 0.5905], ["N", 0.8346, 0.9964, 0.5921], ["N", 0.6693, 0.1684, 0.5917], ["N", 0.8382, 0.5023, 0.591], ["N", 0.0003, 0.8329, 0.5909], ["N", 0.0023, 0.3309, 0.5902], ["Ga", 0.166, 0.6675, 0.5478], ["Ga", 0.3336, 0.0005, 0.5484], ["Ga", 0.1661, 0.1657, 0.5489], ["Ga", 0.3339, 0.4986, 0.5477], ["Ga", 0.5019, 0.8351, 0.5476], ["Ga", 0.5007, 0.3328, 0.5489], ["Ga", 0.6662, 0.6669, 0.5485], ["Ga", 0.8341, 0.9998, 0.5495], ["Ga", 0.6676, 0.1676, 0.5492], ["Ga", 0.8336, 0.5003, 0.5488], ["Ga", 0.9998, 0.8337, 0.5489], ["Ga", 1.0, 0.3323, 0.5485], ["N", 0.0, 0.5, 0.5347], ["N", 0.1667, 0.8333, 0.5347], ["N", 0.0, 0.0, 0.5347], ["N", 0.1667, 0.3333, 0.5347], ["N", 0.3333, 0.6667, 0.5347], ["N", 0.3333, 0.1667, 0.5347], ["N", 0.5, 0.5, 0.5347], ["N", 0.6667, 0.8333, 0.5347], ["N", 0.5, 0.0, 0.5347], ["N", 0.6667, 0.3333, 0.5347], ["N", 0.8333, 0.6667, 0.5347], ["N", 0.8333, 0.1667, 0.5347], ["Ga", 0.0, 0.5, 0.4925], ["Ga", 0.1667, 0.8333, 0.4925], ["Ga", 0.0, 0.0, 0.4925], ["Ga", 0.1667, 0.3333, 0.4925], ["Ga", 0.3333, 0.6667, 0.4925], ["Ga", 0.3333, 0.1667, 0.4925], ["Ga", 0.5, 0.5, 0.4925], ["Ga", 0.6667, 0.8333, 0.4925], ["Ga", 0.5, 0.0, 0.4925], ["Ga", 0.6667, 0.3333, 0.4925], ["Ga", 0.8333, 0.6667, 0.4925], ["Ga", 0.8333, 0.1667, 0.4925], ["N", 0.1667, 0.6667, 0.4787], ["N", 0.3333, 1.0, 0.4787], ["N", 0.1667, 0.1667, 0.4787], ["N", 0.3333, 0.5, 0.4787], ["N", 0.5, 0.8333, 0.4787], ["N", 0.5, 0.3333, 0.4787], ["N", 0.6667, 0.6667, 0.4787], ["N", 0.8333, 1.0, 0.4787], ["N", 0.6667, 0.1667, 0.4787], ["N", 0.8333, 0.5, 0.4787], ["N", 0.0, 0.8333, 0.4787], ["N", 1.0, 0.3333, 0.4787], ["Ga", 0.1667, 0.6667, 0.4366], ["Ga", 0.3333, 1.0, 0.4366], ["Ga", 0.1667, 0.1667, 0.4366], ["Ga", 0.3333, 0.5, 0.4366], ["Ga", 0.5, 0.8333, 0.4366], ["Ga", 0.5, 0.3333, 0.4366], ["Ga", 0.6667, 0.6667, 0.4366], ["Ga", 0.8333, 1.0, 0.4366], ["Ga", 0.6667, 0.1667, 0.4366], ["Ga", 0.8333, 0.5, 0.4366], ["Ga", 0.0, 0.8333, 0.4366], ["Ga", 1.0, 0.3333, 0.4366], ["N", 0.0, 0.5, 0.4228], ["N", 0.1667, 0.8333, 0.4228], ["N", 0.0, 0.0, 0.4228], ["N", 0.1667, 0.3333, 0.4228], ["N", 0.3333, 0.6667, 0.4228], ["N", 0.3333, 0.1667, 0.4228], ["N", 0.5, 0.5, 0.4228], ["N", 0.6667, 0.8333, 0.4228], ["N", 0.5, 0.0, 0.4228], ["N", 0.6667, 0.3333, 0.4228], ["N", 0.8333, 0.6667, 0.4228], ["N", 0.8333, 0.1667, 0.4228], ["Ga", 0.0, 0.5, 0.3806], ["Ga", 0.1667, 0.8333, 0.3806], ["Ga", 0.0, 0.0, 0.3806], ["Ga", 0.1667, 0.3333, 0.3806], ["Ga", 0.3333, 0.6667, 0.3806], ["Ga", 0.3333, 0.1667, 0.3806], ["Ga", 0.5, 0.5, 0.3806], ["Ga", 0.6667, 0.8333, 0.3806], ["Ga", 0.5, 0.0, 0.3806], ["Ga", 0.6667, 0.3333, 0.3806], ["Ga", 0.8333, 0.6667, 0.3806], ["Ga", 0.8333, 0.1667, 0.3806], ["N", 0.1667, 0.6667, 0.3668], ["N", 0.3333, 1.0, 0.3668], ["N", 0.1667, 0.1667, 0.3668], ["N", 0.3333, 0.5, 0.3668], ["N", 0.5, 0.8333, 0.3668], ["N", 0.5, 0.3333, 0.3668], ["N", 0.6667, 0.6667, 0.3668], ["N", 0.8333, 1.0, 0.3668], ["N", 0.6667, 0.1667, 0.3668], ["N", 0.8333, 0.5, 0.3668], ["N", 0.0, 0.8333, 0.3668], ["N", 1.0, 0.3333, 0.3668], ["H", 0.3333, 1.0, 0.3448], ["H", 0.1667, 0.1667, 0.3448], ["H", 0.3333, 0.5, 0.3448], ["H", 0.5, 0.8333, 0.3448], ["H", 0.6667, 0.6667, 0.3448], ["H", 0.6667, 0.1667, 0.3448], ["H", 0.8333, 0.5, 0.3448], ["H", 0.0, 0.8333, 0.3448], ["H", 1.0, 0.3333, 0.3448], ["Ga", 0.9951, 0.4982, 0.0013], ["Ga", 0.1647, 0.8337, 0.0004], ["Ga", 0.9975, 0.0006, 0.0009], ["Ga", 0.1658, 0.3362, 0.9991], ["Ga", 0.3312, 0.667, 0.9996], ["Ga", 0.3317, 0.1673, 0.0], ["Ga", 0.4982, 0.5012, 0.9997], ["Ga", 0.6627, 0.8303, 0.9973], ["Ga", 0.5007, 0.0025, 0.0016], ["Ga", 0.6678, 0.3325, 0.0026], ["Ga", 0.8305, 0.6665, 0.9992], ["Ga", 0.8314, 0.1656, 0.9995], ["N", 0.1636, 0.6668, 0.0133], ["N", 0.3321, 0.0008, 0.014], ["N", 0.1653, 0.1695, 0.0133], ["N", 0.3307, 0.5004, 0.0135], ["N", 0.4984, 0.8337, 0.0134], ["N", 0.498, 0.3324, 0.0136], ["N", 0.6641, 0.6676, 0.0138], ["N", 0.8303, 0.9991, 0.0129], ["N", 0.6683, 0.1657, 0.0149], ["N", 0.8321, 0.5009, 0.015], ["N", 0.999, 0.8344, 0.0136], ["N", 0.9979, 0.3307, 0.014], ["Ga", 0.1666, 0.6668, 0.0557], ["Ga", 0.3332, 0.0002, 0.056], ["Ga", 0.1665, 0.1676, 0.0556], ["Ga", 0.333, 0.5, 0.0556], ["Ga", 0.5004, 0.833, 0.0554], ["Ga", 0.4994, 0.3335, 0.0558], ["Ga", 0.6665, 0.6672, 0.0553], ["Ga", 0.8321, 0.9995, 0.0553], ["Ga", 0.6675, 0.1664, 0.0565], ["Ga", 0.8335, 0.5009, 0.0563], ["Ga", 0.9995, 0.8329, 0.0557], ["Ga", 0.9998, 0.3324, 0.0558], ["N", 0.0, 0.5, 0.0697], ["N", 0.1667, 0.8333, 0.0697], ["N", 0.0, 0.0, 0.0697], ["N", 0.1667, 0.3333, 0.0697], ["N", 0.3333, 0.6667, 0.0697], ["N", 0.3333, 0.1667, 0.0697], ["N", 0.5, 0.5, 0.0697], ["N", 0.6667, 0.8333, 0.0697], ["N", 0.5, 0.0, 0.0697], ["N", 0.6667, 0.3333, 0.0697], ["N", 0.8333, 0.6667, 0.0697], ["N", 0.8333, 0.1667, 0.0697], ["Ga", 0.0, 0.5, 0.1119], ["Ga", 0.1667, 0.8333, 0.1119], ["Ga", 0.0, 0.0, 0.1119], ["Ga", 0.1667, 0.3333, 0.1119], ["Ga", 0.3333, 0.6667, 0.1119], ["Ga", 0.3333, 0.1667, 0.1119], ["Ga", 0.5, 0.5, 0.1119], ["Ga", 0.6667, 0.8333, 0.1119], ["Ga", 0.5, 0.0, 0.1119], ["Ga", 0.6667, 0.3333, 0.1119], ["Ga", 0.8333, 0.6667, 0.1119], ["Ga", 0.8333, 0.1667, 0.1119], ["N", 0.1667, 0.6667, 0.1257], ["N", 0.3333, 1.0, 0.1257], ["N", 0.1667, 0.1667, 0.1257], ["N", 0.3333, 0.5, 0.1257], ["N", 0.5, 0.8333, 0.1257], ["N", 0.5, 0.3333, 0.1257], ["N", 0.6667, 0.6667, 0.1257], ["N", 0.8333, 1.0, 0.1257], ["N", 0.6667, 0.1667, 0.1257], ["N", 0.8333, 0.5, 0.1257], ["N", 0.0, 0.8333, 0.1257], ["N", 1.0, 0.3333, 0.1257], ["Ga", 0.1667, 0.6667, 0.1678], ["Ga", 0.3333, 1.0, 0.1678], ["Ga", 0.1667, 0.1667, 0.1678], ["Ga", 0.3333, 0.5, 0.1678], ["Ga", 0.5, 0.8333, 0.1678], ["Ga", 0.5, 0.3333, 0.1678], ["Ga", 0.6667, 0.6667, 0.1678], ["Ga", 0.8333, 1.0, 0.1678], ["Ga", 0.6667, 0.1667, 0.1678], ["Ga", 0.8333, 0.5, 0.1678], ["Ga", 0.0, 0.8333, 0.1678], ["Ga", 1.0, 0.3333, 0.1678], ["N", 0.0, 0.5, 0.1816], ["N", 0.1667, 0.8333, 0.1816], ["N", 0.0, 0.0, 0.1816], ["N", 0.1667, 0.3333, 0.1816], ["N", 0.3333, 0.6667, 0.1816], ["N", 0.3333, 0.1667, 0.1816], ["N", 0.5, 0.5, 0.1816], ["N", 0.6667, 0.8333, 0.1816], ["N", 0.5, 0.0, 0.1816], ["N", 0.6667, 0.3333, 0.1816], ["N", 0.8333, 0.6667, 0.1816], ["N", 0.8333, 0.1667, 0.1816], ["Ga", 0.0, 0.5, 0.2238], ["Ga", 0.1667, 0.8333, 0.2238], ["Ga", 0.0, 0.0, 0.2238], ["Ga", 0.1667, 0.3333, 0.2238], ["Ga", 0.3333, 0.6667, 0.2238], ["Ga", 0.3333, 0.1667, 0.2238], ["Ga", 0.5, 0.5, 0.2238], ["Ga", 0.6667, 0.8333, 0.2238], ["Ga", 0.5, 0.0, 0.2238], ["Ga", 0.6667, 0.3333, 0.2238], ["Ga", 0.8333, 0.6667, 0.2238], ["Ga", 0.8333, 0.1667, 0.2238], ["N", 0.1667, 0.6667, 0.2376], ["N", 0.3333, 1.0, 0.2376], ["N", 0.1667, 0.1667, 0.2376], ["N", 0.3333, 0.5, 0.2376], ["N", 0.5, 0.8333, 0.2376], ["N", 0.5, 0.3333, 0.2376], ["N", 0.6667, 0.6667, 0.2376], ["N", 0.8333, 1.0, 0.2376], ["N", 0.6667, 0.1667, 0.2376], ["N", 0.8333, 0.5, 0.2376], ["N", 0.0, 0.8333, 0.2376], ["N", 1.0, 0.3333, 0.2376], ["H", 0.3333, 1.0, 0.2595], ["H", 0.1667, 0.1667, 0.2595], ["H", 0.3333, 0.5, 0.2595], ["H", 0.5, 0.8333, 0.2595], ["H", 0.6667, 0.6667, 0.2595], ["H", 0.6667, 0.1667, 0.2595], ["H", 0.8333, 0.5, 0.2595], ["H", 0.0, 0.8333, 0.2595], ["H", 1.0, 0.3333, 0.2595], ["O", 0.0022, 0.9985, 0.9601], ["O", 0.4773, 0.5038, 0.845], ["Ta", 0.9187, 0.4829, 0.8877], ["O", 0.1839, 0.3512, 0.741], ["O", 0.5806, 0.3387, 0.8578], ["O", 0.2465, 0.9238, 0.9048], ["Y", 0.3236, 0.8989, 0.7406], ["O", 0.6336, 0.8192, 0.7676], ["Y", 0.3824, 0.5545, 0.9287], ["O", 0.5094, 0.4746, 0.6441], ["O", 0.8366, 0.5044, 0.6929], ["O", 0.4079, 0.7361, 0.9011], ["O", 0.3514, 0.726, 0.7597], ["Y", 0.8581, 0.3244, 0.6728], ["O", 0.8639, 0.3884, 0.8545], ["O", 0.3481, 0.6678, 0.6386], ["O", 0.4808, 0.9725, 0.6434], ["O", 0.8788, 0.9626, 0.8077], ["O", 0.2058, 0.1675, 0.6906], ["O", 0.2672, 0.224, 0.854], ["O", 0.3293, 0.6729, 0.9602], ["O", 0.4531, 0.1756, 0.8101], ["O", 0.6691, 0.3149, 0.9633], ["Y", 0.8482, 0.8669, 0.7604], ["Ta", 0.1352, 0.2295, 0.8826], ["O", 0.0759, 0.0312, 0.7512], ["O", 0.549, 0.0173, 0.7502], ["O", 0.0302, 0.6791, 0.8741], ["O", 0.8184, 0.3165, 0.9146], ["O", 0.727, 0.6551, 0.6957], ["Y", 0.6624, 0.4862, 0.9388], ["O", 0.8708, 0.109, 0.759], ["O", 0.9843, 0.9454, 0.8591], ["Ta", 0.6208, 0.5212, 0.8676], ["O", 0.573, 0.9133, 0.6985], ["O", 0.5315, 0.2156, 0.9147], ["O", 0.6242, 0.0154, 0.9113], ["O", 0.2116, 0.3643, 0.6434], ["O", 0.3199, 0.1646, 0.6447], ["Ta", 0.6776, 0.5084, 0.669], ["O", 0.1818, 0.8658, 0.6431], ["O", 0.2548, 0.3954, 0.8969], ["O", 0.7076, 0.3709, 0.6457], ["O", 0.765, 0.0553, 0.8447], ["Y", 0.3909, 0.1451, 0.8781], ["O", 0.8414, 0.1674, 0.645], ["Y", 0.2332, 0.5572, 0.729], ["Y", 0.5401, 0.8798, 0.869], ["Y", 0.3651, 0.8457, 0.934], ["O", 0.411, 0.8443, 0.8148], ["O", 0.7755, 0.5235, 0.8959], ["O", 0.4044, 0.5456, 0.7924], ["O", 0.5125, 0.3654, 0.6906], ["O", 0.3238, 0.472, 0.6902], ["O", 0.0718, 0.4444, 0.6944], ["Ta", 0.1834, 0.9907, 0.6707], ["O", 0.8197, 0.6482, 0.961], ["O", 0.7235, 0.8534, 0.882], ["O", 0.1174, 0.2296, 0.7979], ["O", 0.8291, 0.1688, 0.9576], ["Ta", 0.6467, 0.1691, 0.935], ["O", 0.9798, 0.4622, 0.9625], ["O", 0.7704, 0.6741, 0.8455], ["O", 0.9826, 0.1766, 0.9104], ["O", 0.2229, 0.9477, 0.8469], ["O", 0.1782, 0.8554, 0.9597], ["Ta", 0.0787, 0.8635, 0.8801], ["O", 0.7967, 0.6647, 0.6431], ["Ta", 0.477, 0.7354, 0.7911], ["O", 0.1519, 0.3499, 0.9584], ["O", 0.0105, 0.8443, 0.6932], ["Ta", 0.9984, 0.3411, 0.938], ["Ta", 0.9424, 0.6743, 0.7145], ["O", 0.4881, 0.491, 0.9605], ["Y", 0.6754, 0.2293, 0.8331], ["O", 0.0452, 0.4957, 0.6417], ["Ta", 0.9207, 0.1562, 0.8202], ["Ta", 0.7889, 0.8538, 0.8445], ["Y", 0.3563, 0.341, 0.8158], ["Ta", 0.1511, 0.9943, 0.9404], ["O", 0.1925, 0.1094, 0.9037], ["O", 0.1067, 0.6841, 0.7273], ["O", 0.7733, 0.1926, 0.7109], ["Y", 0.8224, 0.8621, 0.6742], ["O", 0.9794, 0.8605, 0.9131], ["O", 0.0104, 0.986, 0.6468], ["O", 0.0405, 0.2595, 0.8506], ["O", 0.6642, 0.8375, 0.9584], ["O", 0.6318, 0.8224, 0.6459], ["Ta", 0.3442, 0.3261, 0.6724], ["Ta", 0.3475, 0.9786, 0.8165], ["O", 0.5119, 0.0246, 0.9617], ["O", 0.2538, 0.9294, 0.7821], ["Ta", 0.0669, 0.187, 0.7589], ["O", 0.8691, 0.6892, 0.7485], ["O", 0.3119, 0.6971, 0.6884], ["Y", 0.8092, 0.9548, 0.9273], ["O", 0.2948, 0.9737, 0.6978], ["O", 0.4983, 0.0484, 0.8537], ["O", 0.603, 0.7852, 0.8278], ["O", 0.0732, 0.4817, 0.9078], ["Ta", 0.7016, 0.0307, 0.7303], ["O", 0.8455, 0.2528, 0.8039], ["Ta", 0.2025, 0.5179, 0.6641], ["O", 0.2936, 0.1398, 0.9606], ["O", 0.5513, 0.5391, 0.9028], ["O", 0.8022, 0.9302, 0.7179], ["Ta", 0.4786, 0.8325, 0.6644]]}, "definitions": "The barrier for holes is the channel's valence edge less the insulator's, and that for electrons is the insulator's conduction edge less the channel's. By our own rule, the glass's valence edge passes over one filled level for every 20 anions, which in oxides usually puts it 0.2 to 0.7 eV under the highest, and with nitrogen can put it further. Its conduction edge passes over up to as many empty levels that are spread over fewer than ten atoms.", "run_times": ["r²SCAN and HSE06 on the channel's crystal (4 atoms): 11 s on 16 vCPUs (Intel Xeon).", "melt, quench and vibrations of the glass with PET-MAD, 6 runs (99 atoms): 1,060 to 2,200 s each on 4 vCPUs (AMD EPYC, Intel Xeon).", "r²SCAN relaxation of the glass in the DFT code, 6 runs (99 atoms): 220 to 513 s each on 16 vCPUs (AMD EPYC, Intel Xeon).", "levels of the glass in the DFT code, once with HSE06 and twice with dielectric-dependent PBE0, 6 runs (99 atoms): 176 to 459 s each on 16 vCPUs (AMD EPYC, Intel Xeon).", "melt and quench of the insulator on the channel with PET-MAD, 10 runs (276 atoms): 1,304 to 1,687 s each on 16 vCPUs (AMD EPYC).", "r²SCAN relaxation of the stack in the DFT code, 10 runs (366 atoms): 372 to 1,172 s each on 16 vCPUs (AMD EPYC, Intel Xeon)."]}